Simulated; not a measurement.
{"formula": "La2YMg3Ir2Pt", "space_group": "Amm2", "property": "plasma frequency and Fermi velocity", "method": {"name": "r²SCAN", "program": "The DFT code and BoltzTraP2 26.3.1", "known_error": "In our tests on 28 metals, its plasma frequencies missed the measured ones by 13% in the median and were mostly too high, most of all in the magnets Fe and FeSn, at 1.7 and 2.6 times the measured."}, "notes": ["BoltzTraP2 interpolated the bands from 3224 irreducible k-points. The sums over the Fermi surface are at 300 K, without spin–orbit coupling. The plasma frequency is Drude's, unscreened. All electrons are taken to have one mean free path λ, which isn't calculated. Correlations that make electrons heavier are left out."], "values": {"plasma_frequency_eV": 2.71, "rms_fermi_velocity_1e5_m_per_s": 3.54, "resistivity_times_mean_free_path_1e-16_ohm_m2": 25.4, "lowest_plasma_frequency_eV": 2.25, "highest_plasma_frequency_eV": 3.32, "resistivity_times_mean_free_path_along_best_axis_1e-16_ohm_m2": 16.8, "resistivity_times_mean_free_path_along_worst_axis_1e-16_ohm_m2": 35.2}, "structure": {"cell": {"a": 4.107, "b": 13.022, "c": 7.41}, "sites": [["La", "4d", 0, 0.2106, 0], ["Y", "2a", 0, 0, 0.3742], ["Mg", "2b", 0.5, 0, 0.0334], ["Mg", "4e", 0.5, 0.1169, 0.6641], ["Ir", "4e", 0.5, 0.1627, 0.2861], ["Pt", "2a", 0, 0, 0.7803]], "relaxed_in": "r²SCAN", "starting_structure": "a calculated one from the Open Quantum Materials Database"}, "ground_state": {"method": "r²SCAN", "program": "dft", "energy_above_hull_meV_per_atom": 0, "magnetic_order": "none"}, "notes_on_the_results": {"notes": ["The plasma frequency is 3.32 eV along a, 2.46 along b and 2.25 along c, with a root mean square of 2.71. On their own k-mesh, these sums have 0.50 states per eV and atom at the Fermi level.", "The resistivity times λ is 16.8 × 10⁻¹⁶ Ω m² along a, 33.1 along b and 35.2 along c, with a harmonic mean of 25.4."]}, "run_times": {"this_property": ["r²SCAN single point with band energies (9 atoms, 224 k-points, bands at 70 k-points): 35 s on 4 vCPUs (AMD EPYC).", "r²SCAN single point with band energies, 10 runs (9 atoms, 224 k-points): from 20 s (bands at 195 k-points) to 53 s (bands at 1,218 k-points) on 16 vCPUs (AMD EPYC), summing to 5.8 min.", "BoltzTraP2, band interpolation and Boltzmann transport, 4 runs (9 atoms, 6 bands): from 3 s (70 irreducible k-points) to 10 s (1,218 irreducible k-points) on 4 vCPUs (Intel Xeon), summing to 23 s.", "BoltzTraP2, band interpolation and Boltzmann transport (9 atoms, 6 bands, 3,224 irreducible k-points): 33 s on 32 vCPUs (AMD EPYC).", "Together these used 1.9 vCPU-hours."]}}